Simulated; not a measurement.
{"formula": "WMoSe4", "space_group": "P-6m2", "property": "point defect", "of": {"defect": "Se on Mo's site"}, "method": {"name": "HSE06 supercell at one k-point, with the atoms held where r²SCAN+rVV10 left them after a search in PBEsol, and corrected for its size", "program": "VASP 6.6.1, with our DFT code for the band gap and the permittivities, and pydefect 0.10.1 for the correction", "known_error": "This sort of defect wasn't checked systematically, but donors' levels deeper than 0.1 eV were 0.3 eV from measured ones on average, and anion vacancies' 0.5 eV."}, "notes": ["Charges from +2 to −2 were calculated, in a supercell of 54 atoms whose images lie 9.9 Å apart. There, at one mean-value k-point, away from Γ, VASP relaxed 18 defect structures with PBEsol, and then, with r²SCAN+rVV10, the best at each charge that the defect held. A relaxation stops, often at its first step in the second functional, once it is predicted to gain under 4 meV more in the first or 8 meV in the second, and that gain is counted. One that runs out of steps may have up to 50 meV left. The size correction (after Kumagai and Oba) uses a static permittivity of 6.6 to 15.5 by axis.", "Only the nearest neighbours are listed, so longer bonds may be left out."], "caution": "Some of these results are doubtful; see the notes after them.", "values": {"host_band_gap_eV": 1.42, "stable_charges": [0, -1], "further_charges_may_be_stable": true, "transition_levels": [{"charges": "0/-1", "above_valence_band_eV": 0.72, "below_conduction_band_eV": 0.7}]}, "structure": {"cell": {"a": 3.302, "c": 13.122}, "sites": [["W", "1a", 0, 0, 0], ["Mo", "1d", "1/3", "2/3", 0.5], ["Se", "2g", 0, 0, 0.3736], ["Se", "2h", "1/3", "2/3", 0.1269]], "relaxed_in": "r²SCAN+rVV10", "starting_structure": "a calculated one from the Alexandria database"}, "ground_state": {"method": "r²SCAN+rVV10", "program": "our DFT code", "energy_above_hull_meV_per_atom": 1, "magnetic_order": "none"}, "notes_on_the_results": {"notes": ["VASP then ran HSE06 on five of the defect's structures and on the perfect cell, with the atoms held. Those are the states that were stable in r²SCAN or might become so, and the hybrid hasn't tested any other charge. The valence-band top is the perfect cell's highest level, moved by r²SCAN's step from its k-point to the true top, and the gap of 1.4 eV is HSE06's by our DFT code. These values leave out spin–orbit coupling, which narrows the ground state's gap by 0.06 eV.", "A charge of +1 isn't counted, since its last carriers may belong to the host, and stay near the defect only in so small a cell. But it may be a real state of the defect.", "As the Fermi level rises through the gap, the defect's charge seems to go from +1 to 0, then −1. (+1/0) isn't settled, and came out 0.08 eV above the valence-band top and 1.34 eV below the conduction-band bottom. (0/−1) lies 0.72 eV above the valence-band top and 0.70 eV below the conduction-band bottom.", "Counting from the valence-band top, the study from r²SCAN+rVV10's energies, in the same gap, has (0/−1) at 0.70 eV; (−1/−2) at 1.40 eV.", "At a charge of +1, with one unpaired electron and 79% of the atoms' spin on three Mo and two Se, it has 4 Se at 2.53 Å and 2 Mo at 2.73 Å, where Mo had 6 Se at 2.53 Å (of which 2 Se are now 3.11 to 3.16 Å away), and lies 0.7 Å off the site. At a charge of 0, it has 4 Se at 2.53 Å and 2 Mo at 2.74 Å, where Mo had 6 Se at 2.53 Å (of which 2 Se are now 3.14 to 3.17 Å away), and lies 0.7 Å off the site. At a charge of −1, with one unpaired electron and 63% of the atoms' spin on two Mo, it has 4 Se at 2.52 Å and 2 Mo at 2.75 Å, where Mo had 6 Se at 2.53 Å (of which 2 Se are now 3.17 Å away), and lies 0.7 Å off the site.", "The remaining notes are on the crystal's structure and ground state.", "At its size, the gap in r²SCAN+rVV10 is typically 20 to 40% too narrow, by our tests, and can be under half the real one."]}, "run_times": {"this_property": ["Our DFT code, r²SCAN single point, 2 runs (6 atoms): 7 s (98 k-points) and 10 s (363 k-points) on 4 vCPUs (AMD EPYC).", "Our DFT code, r²SCAN single point with band energies, 3 runs (6 atoms): from 7 s (98 k-points, bands at 70 k-points) to 16 s (98 k-points, bands at 18 k-points) on 4 vCPUs, summing to 30 s.", "Our DFT code, HSE06 single point with band energies (6 atoms, 128 k-points, bands at 2 k-points): 35 s on 16 vCPUs (AMD EPYC).", "Our DFT code, r²SCAN DFPT Γ-point phonons, permittivity and Born charges with their ground state (6 atoms, 300 k-points, further k-points of its own for the field's response): 34 s on 16 vCPUs (AMD EPYC).", "pydefect, finite-size charge corrections, 20 runs: 2 to 3 s each on 4 vCPUs (AMD EPYC), summing to 54 s.", "Its runs, timed or not, include those on the perfect crystal, and the semilocal search for the defect's structures."]}}